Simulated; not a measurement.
{"material": "NbPt₂ on GaP(110)", "family": "metallic compounds on III–V and II–VI semiconductors", "design": {"semiconductor": "GaP", "face": "(110)", "contact": "NbPt2"}, "name": "NbPt₂ on GaP(110)", "semiconductor": "GaP", "semiconductor_face": "(110)", "contact": "NbPt2", "contact_structure": "relaxed from COD 1523673", "contact_space_group": "Immm", "spin": "none, so any magnetic order is left out", "terminating_element": null, "segregated_element": null, "method": "Periodic cells of alternating semiconductor and contact, each with two interfaces and its own orientation of the contact, which takes the strain. The learned potential PET-MAD chose each cell's endings and arrangement. Our DFT code then relaxed all but the semiconductor's middle in r²SCAN (PAW, 480 eV). A barrier joins r²SCAN's Fermi level to the bulk's HSE06 band edges through the electrostatic potential in that middle, with spin–orbit coupling in the valence edge. It and the interface energy are means of the cell's two interfaces. The interface energy is against the bulk semiconductor and the strained contact, whose strain energy is the learned potential's, at the chemical potentials given, which are in the middle of any range that is left free, and against the pure element for any added atoms. That with no reservoir has each cell at the potentials that favour it least, of those that the two crystals allow. A relaxation has settled once its forces are under 0.12 eV/Å and the next step promises under 0.03 eV, or once they are under 0.35 eV/Å and two steps have gained under 0.03 eV.", "check_against_measurements": {"summary": "This method failed its comparison with measurements on such contacts. Against 47 published barriers of cleanly laid contacts on III–V crystals, nearly all pure metals and two on an antimony-covered face, it was 0.30 eV off (root mean square), and 0.19 eV too low on average. The difference between two contacts on one crystal was 0.22 eV off, which is worse than the 0.17 eV of predicting none, though the difference between two semiconductors under one metal did beat that. These compounds, the ordered alloys and interface energies are unchecked. So these values are this method's, and aren't known to be a real contact's.", "properties": {}}, "notes": ["every interface is clean and at 0 K; the search lets the outer 3 to 4 Å of each crystal mix, which for a reactive metal can take up most or all of the contact, as that may be only 11 Å thick", "the search is short and can miss the lowest arrangement, and the barriers have no image lowering or band bending", "the k-mesh is shifted to leave out the zone's centre, so states at a band's very edge aren't sampled; a negative barrier means that the Fermi level lies in the band, and its size is rough", "VASP supplied the band edges' small steps from the k-mesh to the true extrema, and the spin–orbit shift"], "caution": "Some of these results are doubtful; see the notes after them.", "electron_barrier_eV": 1.26, "hole_barrier_eV": 0.97, "hse06_band_gap_eV": 2.23, "interface_energy_J_per_m2": 1.08, "interface_energy_with_no_reservoir_J_per_m2": 1.82, "values_are": "means over the cells", "cells_without_a_result": 0, "barrier_standard_error_eV": 0.14, "barrier_standard_error_is": "from these cells' scatter", "chemical_potentials_against_the_elements_eV": {"Ga": -0.53, "P": -0.53, "Nb": -1.16, "Pt": -0.58}, "cells": [{"contact_face": "(001)", "contact_strains_percent": [-2.9, -2.9], "area_angstrom2": 42.0, "formula": "Ga24Nb12P26Pt27", "electron_barrier_eV": 1.12, "hole_barrier_eV": 1.11, "interface_energy_J_per_m2": 0.98, "rough_electron_barriers_at_the_semiconductors_upper_and_lower_faces_from_the_field_in_its_middle_eV": [0.95, 1.29], "k_mesh": [4, 4, 1], "largest_force_eV_per_angstrom": 0.116, "relaxation_settled": true, "thickest_mixed_layer_angstrom": 0.0, "contact_atoms": 39, "contact_atoms_over_3.6_angstrom_from_the_semiconductors": 25, "structure_from_the_learned_potential": {"lattice_angstrom": [[3.854, 5.45, 0.0], [-3.854, 5.45, 0.0], [-0.017, -1.127, 38.499]], "species": ["Nb", "Nb", "Nb", "Nb", "Pt", "Pt", "Pt", "Pt", "Pt", "Pt", "Pt", "P", "P", "P", "P", "Ga", "Ga", "Ga", "Ga", "P", "P", "Ga", "P", "Ga", "P", "Ga", "P", "Ga", "P", "Ga", "P", "Ga", "P", "Ga", "P", "Ga", "P", "Ga", "P", "Ga", "P", "Ga", "P", "Ga", "P", "Ga", "P", "Ga", "P", "P", "P", "Ga", "Ga", "Ga", "Ga", "P", "P", "P", "P", "Ga", "Ga", "Pt", "Pt", "Pt", "Pt", "Nb", "Nb", "Nb", "Nb", "Pt", "Pt", "Pt", "Pt", "Pt", "Pt", "Pt", "Pt", "Nb", "Nb", "Nb", "Nb", "Pt", "Pt", "Pt", "Pt", "Pt", "Pt", "Pt", "Pt"], "cartesian_positions_angstrom": [[-1.916, 5.622, -15.049], [1.938, 8.258, -14.984], [-1.916, 8.332, -14.959], [1.938, 5.567, -14.917], [-0.104, 4.239, -13.566], [0.131, 9.688, -13.564], [-0.06, 6.961, -13.494], [0.089, 1.51, -13.494], [1.937, 5.474, -12.112], [1.934, 8.212, -11.715], [-1.92, 8.118, -11.647], [0.042, 3.94, -11.301], [-0.026, 9.391, -11.3], [1.936, 6.914, -9.742], [-1.917, 6.844, -9.737], [0.006, 10.992, -9.54], [0.013, 5.541, -9.541], [-1.92, 8.152, -7.747], [1.933, 8.21, -7.733], [-0.011, 9.542, -7.682], [0.024, 4.092, -7.683], [-0.001, 0.009, -5.765], [-1.924, 6.814, -5.79], [0.008, 5.459, -5.765], [1.93, 6.827, -5.797], [1.927, 2.725, -3.854], [0.0, 9.538, -3.854], [-1.927, 2.725, -3.854], [0.0, 4.088, -3.854], [0.0, 0.0, -1.927], [-1.927, 6.812, -1.927], [0.0, 5.45, -1.927], [1.927, 6.812, -1.927], [-1.927, 8.175, 0.0], [0.0, 9.538, 0.0], [-1.927, 2.725, 0.0], [0.0, 4.088, 0.0], [0.0, 0.0, 1.927], [-1.927, 6.812, 1.927], [0.0, 5.45, 1.927], [1.927, 6.812, 1.927], [1.927, 2.725, 3.854], [0.0, 9.538, 3.854], [-1.927, 2.725, 3.854], [0.0, 4.088, 3.854], [-0.023, 0.007, 5.758], [-1.93, 6.787, 5.8], [0.017, 5.456, 5.759], [1.924, 6.836, 5.795], [-0.049, 9.523, 7.665], [0.036, 4.072, 7.667], [1.92, 8.263, 7.688], [-1.934, 8.113, 7.758], [-0.086, 10.918, 9.519], [0.074, 5.466, 9.522], [1.92, 6.936, 9.616], [-1.933, 6.686, 9.718], [-0.811, 9.919, 11.549], [0.802, 4.469, 11.551], [1.922, 7.412, 11.962], [-1.934, 7.182, 12.033], [0.01, 8.534, 13.222], [-0.022, 3.084, 13.224], [0.003, 5.819, 13.284], [-0.016, 0.368, 13.284], [-1.934, 4.463, 14.795], [1.919, 4.459, 14.825], [1.919, 7.178, 14.835], [-1.934, 7.19, 14.841], [-0.013, 3.101, 16.174], [-0.001, 8.551, 16.174], [-0.002, 0.37, 16.184], [-0.012, 5.82, 16.185], [1.919, 7.183, 17.718], [-1.934, 4.46, 17.713], [-1.934, 7.186, 17.722], [1.92, 4.46, 17.709], [-0.009, 8.545, 19.151], [-0.008, 0.369, 19.159], [-0.006, 3.095, 19.151], [-0.007, 5.819, 19.159], [1.921, 7.189, 20.581], [-1.933, 4.457, 20.579], [-1.933, 7.181, 20.59], [1.92, 4.455, 20.579], [-0.009, 8.545, 22.114], [-0.017, 0.37, 22.1], [-0.005, 3.095, 22.114], [0.003, 5.82, 22.101]]}, "structure_relaxed_in_r2scan": {"lattice_angstrom": [[3.854, 5.45, 0.0], [-3.854, 5.45, 0.0], [-0.017, -1.107, 38.534]], "species": ["Nb", "Nb", "Nb", "Nb", "Pt", "Pt", "Pt", "Pt", "Pt", "Pt", "Pt", "P", "P", "P", "P", "Ga", "Ga", "Ga", "Ga", "P", "P", "Ga", "P", "Ga", "P", "Ga", "P", "Ga", "P", "Ga", "P", "Ga", "P", "Ga", "P", "Ga", "P", "Ga", "P", "Ga", "P", "Ga", "P", "Ga", "P", "Ga", "P", "Ga", "P", "P", "P", "Ga", "Ga", "Ga", "Ga", "P", "P", "P", "P", "Ga", "Ga", "Pt", "Pt", "Pt", "Pt", "Nb", "Nb", "Nb", "Nb", "Pt", "Pt", "Pt", "Pt", "Pt", "Pt", "Pt", "Pt", "Nb", "Nb", "Nb", "Nb", "Pt", "Pt", "Pt", "Pt", "Pt", "Pt", "Pt", "Pt"], "cartesian_positions_angstrom": [[-1.916, 5.592, -15.058], [1.938, 8.263, -14.988], [-1.916, 8.29, -14.991], [1.938, 5.571, -14.92], [-0.101, 4.204, -13.572], [0.122, 9.654, -13.573], [-0.082, 6.941, -13.521], [0.104, 1.492, -13.522], [1.939, 5.417, -12.204], [1.936, 8.174, -11.72], [-1.917, 8.056, -11.642], [0.056, 3.92, -11.309], [-0.037, 9.371, -11.309], [1.935, 6.929, -9.716], [-1.919, 6.831, -9.71], [-0.018, 10.986, -9.555], [0.034, 5.535, -9.555], [-1.921, 8.17, -7.737], [1.933, 8.221, -7.729], [-0.01, 9.56, -7.673], [0.021, 4.11, -7.673], [-0.004, 0.016, -5.763], [-1.924, 6.82, -5.788], [0.011, 5.466, -5.763], [1.93, 6.839, -5.793], [1.927, 2.725, -3.854], [0.0, 9.538, -3.854], [-1.927, 2.725, -3.854], [0.0, 4.088, -3.854], [0.0, 0.0, -1.927], [-1.927, 6.812, -1.927], [0.0, 5.45, -1.927], [1.927, 6.812, -1.927], [-1.927, 8.175, 0.0], [0.0, 9.538, 0.0], [-1.927, 2.725, 0.0], [0.0, 4.088, 0.0], [0.0, 0.0, 1.927], [-1.927, 6.812, 1.927], [0.0, 5.45, 1.927], [1.927, 6.812, 1.927], [1.927, 2.725, 3.854], [0.0, 9.538, 3.854], [-1.927, 2.725, 3.854], [0.0, 4.088, 3.854], [-0.02, 0.003, 5.76], [-1.929, 6.793, 5.802], [0.016, 5.453, 5.76], [1.925, 6.837, 5.791], [-0.044, 9.519, 7.654], [0.036, 4.069, 7.655], [1.923, 8.256, 7.684], [-1.931, 8.11, 7.766], [-0.085, 10.906, 9.517], [0.075, 5.456, 9.518], [1.922, 6.93, 9.601], [-1.932, 6.69, 9.725], [-0.819, 9.946, 11.553], [0.808, 4.496, 11.553], [1.922, 7.372, 11.97], [-1.932, 7.176, 12.049], [0.015, 8.562, 13.221], [-0.026, 3.112, 13.221], [-0.016, 5.814, 13.294], [0.003, 0.364, 13.293], [-1.933, 4.464, 14.812], [1.921, 4.472, 14.852], [1.921, 7.19, 14.824], [-1.933, 7.188, 14.867], [-0.013, 3.102, 16.189], [0.001, 8.552, 16.189], [-0.002, 0.374, 16.201], [-0.01, 5.824, 16.201], [1.921, 7.18, 17.714], [-1.933, 4.465, 17.72], [-1.933, 7.192, 17.725], [1.921, 4.464, 17.702], [-0.005, 8.548, 19.152], [-0.009, 0.374, 19.174], [-0.007, 3.099, 19.152], [-0.003, 5.824, 19.174], [1.921, 7.198, 20.596], [-1.933, 4.46, 20.602], [-1.933, 7.18, 20.599], [1.921, 4.459, 20.578], [-0.022, 8.552, 22.133], [-0.027, 0.372, 22.104], [0.009, 3.102, 22.133], [0.014, 5.823, 22.105]]}}, {"contact_face": "(001)", "contact_strains_percent": [-2.9, -2.9], "area_angstrom2": 63.0, "formula": "Ga40Nb18P39Pt48", "electron_barrier_eV": 1.4, "hole_barrier_eV": 0.83, "interface_energy_J_per_m2": 1.17, "rough_electron_barriers_at_the_semiconductors_upper_and_lower_faces_from_the_field_in_its_middle_eV": [1.61, 1.2], "k_mesh": [4, 4, 1], "largest_force_eV_per_angstrom": 0.058, "relaxation_settled": true, "thickest_mixed_layer_angstrom": 2.4, "contact_atoms": 66, "contact_atoms_over_3.6_angstrom_from_the_semiconductors": 38, "structure_from_the_learned_potential": {"lattice_angstrom": [[3.854, 5.45, 0.0], [-7.707, 5.45, 0.0], [0.171, -0.35, 41.575]], "species": ["Nb", "Nb", "Nb", "Nb", "Nb", "Nb", "Pt", "Pt", "Pt", "Pt", "Pt", "Pt", "Pt", "Ga", "Pt", "Pt", "Pt", "P", "P", "Ga", "Ga", "P", "Pt", "Pt", "Pt", "P", "P", "P", "Ga", "Ga", "Ga", "Ga", "Ga", "Ga", "P", "P", "P", "Ga", "P", "Ga", "P", "Ga", "P", "Ga", "P", "Ga", "P", "Ga", "P", "Ga", "P", "Ga", "P", "Ga", "P", "Ga", "P", "Ga", "P", "Ga", "P", "Ga", "P", "Ga", "P", "Ga", "P", "Ga", "P", "Ga", "P", "Ga", "P", "Ga", "P", "Ga", "P", "Ga", "P", "P", "P", "P", "Ga", "Ga", "Ga", "Ga", "P", "Ga", "Ga", "P", "P", "Pt", "P", "Ga", "P", "P", "Ga", "Pt", "Pt", "Pt", "Pt", "Ga", "Ga", "Pt", "Pt", "Pt", "Pt", "Pt", "Pt", "Nb", "Nb", "Nb", "Nb", "Nb", "Nb", "Pt", "Pt", "Pt", "Pt", "Pt", "Pt", "Pt", "Pt", "Pt", "Pt", "Pt", "Pt", "Nb", "Nb", "Nb", "Nb", "Nb", "Nb", "Pt", "Pt", "Pt", "Pt", "Pt", "Pt", "Pt", "Pt", "Pt", "Pt", "Pt", "Pt"], "cartesian_positions_angstrom": [[-2.725, 7.868, -16.518], [1.122, 5.13, -16.479], [-4.013, 3.3, -16.487], [-5.314, 6.981, -16.484], [-1.452, 4.203, -16.452], [-0.172, 0.64, -16.461], [-4.632, 9.252, -15.085], [-3.362, 5.58, -15.058], [-5.93, 4.683, -15.037], [-0.804, 6.48, -15.012], [-2.103, 1.94, -14.984], [0.45, 2.872, -14.974], [-5.181, 7.041, -13.495], [-1.502, 8.265, -13.488], [-0.093, 0.549, -13.33], [1.074, 5.185, -13.313], [-1.72, 4.16, -13.308], [-4.796, 9.255, -12.745], [-3.585, 5.597, -12.737], [-2.138, 1.894, -12.183], [0.961, 1.964, -11.596], [-0.083, 4.145, -11.645], [-4.013, 3.607, -11.542], [-2.939, 9.5, -11.483], [-1.978, 5.77, -11.003], [-1.784, 7.889, -10.215], [1.937, 6.764, -9.747], [-5.853, 6.754, -9.532], [-3.987, 5.345, -9.653], [0.065, 5.387, -9.57], [-3.899, 10.758, -9.545], [-1.928, 2.685, -7.783], [-1.893, 8.279, -7.81], [-5.803, 8.147, -7.646], [-0.014, 4.054, -7.67], [-3.793, 4.131, -7.658], [-3.894, 9.49, -7.609], [-3.819, 5.486, -5.749], [-1.903, 6.853, -5.862], [-7.727, 5.457, -5.745], [-5.788, 6.783, -5.746], [-0.008, 5.456, -5.77], [-1.938, 1.367, -5.805], [-1.927, 8.175, -3.854], [-3.854, 4.088, -3.854], [-5.781, 8.175, -3.854], [-3.854, 9.538, -3.854], [-1.927, 2.725, -3.854], [0.0, 4.088, -3.854], [-3.854, 5.45, -1.927], [-1.927, 6.812, -1.927], [-7.708, 5.45, -1.927], [-5.781, 6.812, -1.927], [0.0, 5.45, -1.927], [-1.927, 1.362, -1.927], [-1.927, 8.175, 0.0], [-3.854, 4.088, 0.0], [-5.781, 8.175, 0.0], [-3.854, 9.538, 0.0], [-1.927, 2.725, 0.0], [0.0, 4.088, 0.0], [-3.854, 5.45, 1.927], [-1.927, 6.812, 1.927], [-7.708, 5.45, 1.927], [-5.781, 6.812, 1.927], [0.0, 5.45, 1.927], [-1.927, 1.362, 1.927], [-1.927, 8.175, 3.854], [-3.854, 4.088, 3.854], [-5.781, 8.175, 3.854], [-3.854, 9.538, 3.854], [-1.927, 2.725, 3.854], [0.0, 4.088, 3.854], [-3.859, 5.427, 5.814], [-1.936, 6.798, 5.771], [-7.708, 5.464, 5.76], [-5.779, 6.807, 5.746], [-0.001, 5.459, 5.787], [-1.928, 1.382, 5.814], [-3.84, 9.523, 7.637], [0.002, 4.119, 7.723], [-3.883, 4.05, 7.758], [-5.782, 8.213, 7.633], [-1.924, 2.762, 7.771], [-1.945, 8.103, 7.74], [-3.869, 10.945, 9.497], [-5.786, 6.82, 9.49], [-3.896, 5.442, 9.68], [0.004, 5.479, 9.684], [1.928, 6.843, 9.711], [-1.966, 6.787, 9.719], [-1.896, 8.424, 11.369], [-3.818, 9.659, 11.436], [-5.61, 8.053, 11.473], [0.204, 4.038, 11.558], [-4.413, 4.738, 11.98], [-1.526, 2.01, 12.016], [3.723, 5.686, 13.174], [-3.739, 2.97, 13.268], [-5.069, 6.491, 13.276], [-1.245, 4.053, 13.383], [-2.624, 7.412, 13.482], [1.314, 4.892, 13.498], [0.662, 2.474, 14.82], [-4.497, 8.838, 14.843], [-1.918, 1.602, 14.882], [-0.656, 6.25, 14.881], [-1.932, 9.74, 14.89], [-3.187, 5.266, 14.941], [-5.162, 6.612, 16.319], [-7.698, 5.678, 16.31], [-1.253, 3.887, 16.331], [-3.826, 2.99, 16.358], [1.294, 4.789, 16.393], [-2.576, 7.522, 16.444], [-5.773, 4.353, 17.776], [-1.91, 1.622, 17.753], [-4.495, 8.88, 17.769], [-3.201, 5.24, 17.778], [-0.626, 6.157, 17.765], [0.651, 2.505, 17.76], [-2.559, 7.518, 19.306], [1.292, 4.795, 19.293], [-5.127, 6.613, 19.297], [-3.845, 2.972, 19.297], [-1.275, 3.884, 19.292], [-7.701, 5.701, 19.292], [-3.206, 5.242, 20.726], [0.649, 2.521, 20.721], [-5.77, 4.34, 20.729], [-0.637, 6.151, 20.732], [-1.92, 1.613, 20.722], [-4.486, 8.882, 20.725], [-2.558, 7.514, 22.17], [1.294, 4.791, 22.149], [-5.125, 6.614, 22.156], [-3.849, 2.969, 22.171], [-1.282, 3.88, 22.154], [-7.697, 5.703, 22.151], [-3.206, 5.237, 23.692], [0.648, 2.529, 23.668], [-5.777, 4.358, 23.684], [-0.631, 6.125, 23.691], [-1.917, 1.604, 23.68], [-4.49, 8.895, 23.677]]}, "structure_relaxed_in_r2scan": {"lattice_angstrom": [[3.854, 5.45, 0.0], [-7.707, 5.45, 0.0], [0.228, -0.292, 41.556]], "species": ["Nb", "Nb", "Nb", "Nb", "Nb", "Nb", "Pt", "Pt", "Pt", "Pt", "Pt", "Pt", "Pt", "Ga", "Pt", "Pt", "Pt", "P", "P", "Ga", "Ga", "P", "Pt", "Pt", "Pt", "P", "P", "P", "Ga", "Ga", "Ga", "Ga", "Ga", "Ga", "P", "P", "P", "Ga", "P", "Ga", "P", "Ga", "P", "Ga", "P", "Ga", "P", "Ga", "P", "Ga", "P", "Ga", "P", "Ga", "P", "Ga", "P", "Ga", "P", "Ga", "P", "Ga", "P", "Ga", "P", "Ga", "P", "Ga", "P", "Ga", "P", "Ga", "P", "Ga", "P", "Ga", "P", "Ga", "P", "P", "P", "P", "Ga", "Ga", "Ga", "Ga", "P", "Ga", "Ga", "P", "P", "Pt", "P", "Ga", "P", "P", "Ga", "Pt", "Pt", "Pt", "Pt", "Ga", "Ga", "Pt", "Pt", "Pt", "Pt", "Pt", "Pt", "Nb", "Nb", "Nb", "Nb", "Nb", "Nb", "Pt", "Pt", "Pt", "Pt", "Pt", "Pt", "Pt", "Pt", "Pt", "Pt", "Pt", "Pt", "Nb", "Nb", "Nb", "Nb", "Nb", "Nb", "Pt", "Pt", "Pt", "Pt", "Pt", "Pt", "Pt", "Pt", "Pt", "Pt", "Pt", "Pt"], "cartesian_positions_angstrom": [[-2.769, 7.813, -16.474], [1.083, 5.091, -16.471], [-4.066, 3.237, -16.488], [-5.362, 6.926, -16.499], [-1.507, 4.156, -16.473], [-0.22, 0.592, -16.447], [-4.683, 9.209, -15.074], [-3.413, 5.515, -15.048], [-5.982, 4.637, -15.029], [-0.847, 6.412, -15.017], [-2.146, 1.906, -14.994], [0.402, 2.833, -15.005], [-5.218, 6.998, -13.489], [-1.453, 8.22, -13.489], [-0.125, 0.569, -13.323], [1.089, 5.104, -13.32], [-1.75, 4.115, -13.294], [-4.787, 9.214, -12.762], [-3.596, 5.579, -12.733], [-2.188, 1.834, -12.206], [0.985, 1.969, -11.566], [-0.114, 4.139, -11.651], [-4.023, 3.568, -11.539], [-2.941, 9.532, -11.526], [-1.91, 5.838, -11.051], [-1.82, 7.944, -10.225], [1.974, 6.758, -9.751], [-5.799, 6.765, -9.517], [-3.939, 5.321, -9.7], [0.095, 5.394, -9.568], [-3.854, 10.757, -9.545], [-1.922, 2.681, -7.785], [-1.881, 8.292, -7.809], [-5.79, 8.156, -7.64], [-0.007, 4.058, -7.671], [-3.779, 4.141, -7.671], [-3.878, 9.502, -7.604], [-3.812, 5.485, -5.751], [-1.896, 6.859, -5.864], [-7.72, 5.464, -5.743], [-5.778, 6.79, -5.745], [-0.005, 5.458, -5.767], [-1.932, 1.372, -5.805], [-1.927, 8.175, -3.854], [-3.854, 4.088, -3.854], [-5.781, 8.175, -3.854], [-3.854, 9.538, -3.854], [-1.927, 2.725, -3.854], [0.0, 4.088, -3.854], [-3.854, 5.45, -1.927], [-1.927, 6.812, -1.927], [-7.708, 5.45, -1.927], [-5.781, 6.812, -1.927], [0.0, 5.45, -1.927], [-1.927, 1.362, -1.927], [-1.927, 8.175, 0.0], [-3.854, 4.088, 0.0], [-5.781, 8.175, 0.0], [-3.854, 9.538, 0.0], [-1.927, 2.725, 0.0], [0.0, 4.088, 0.0], [-3.854, 5.45, 1.927], [-1.927, 6.812, 1.927], [-7.708, 5.45, 1.927], [-5.781, 6.812, 1.927], [0.0, 5.45, 1.927], [-1.927, 1.362, 1.927], [-1.927, 8.175, 3.854], [-3.854, 4.088, 3.854], [-5.781, 8.175, 3.854], [-3.854, 9.538, 3.854], [-1.927, 2.725, 3.854], [0.0, 4.088, 3.854], [-3.876, 5.421, 5.818], [-1.952, 6.795, 5.776], [-7.718, 5.461, 5.758], [-5.789, 6.808, 5.747], [-0.012, 5.46, 5.788], [-1.934, 1.383, 5.817], [-3.856, 9.524, 7.642], [-0.012, 4.124, 7.727], [-3.911, 4.034, 7.761], [-5.802, 8.217, 7.622], [-1.938, 2.765, 7.768], [-1.973, 8.088, 7.752], [-3.897, 10.957, 9.484], [-5.804, 6.819, 9.468], [-3.937, 5.422, 9.674], [-0.014, 5.476, 9.687], [1.905, 6.86, 9.72], [-2.002, 6.74, 9.717], [-1.929, 8.451, 11.29], [-3.853, 9.68, 11.43], [-5.636, 8.071, 11.425], [0.236, 4.108, 11.599], [-4.495, 4.75, 11.998], [-1.583, 1.948, 12.049], [3.771, 5.694, 13.203], [-3.754, 2.993, 13.287], [-5.106, 6.529, 13.29], [-1.255, 3.986, 13.39], [-2.556, 7.469, 13.472], [1.349, 4.869, 13.538], [0.682, 2.458, 14.832], [-4.467, 8.852, 14.87], [-1.888, 1.612, 14.888], [-0.618, 6.209, 14.879], [-1.898, 9.762, 14.899], [-3.186, 5.297, 14.925], [-5.137, 6.633, 16.329], [-7.66, 5.689, 16.328], [-1.248, 3.897, 16.315], [-3.814, 2.992, 16.311], [1.324, 4.814, 16.4], [-2.545, 7.526, 16.41], [-5.75, 4.353, 17.798], [-1.902, 1.636, 17.762], [-4.467, 8.888, 17.778], [-3.182, 5.239, 17.774], [-0.613, 6.162, 17.769], [0.662, 2.528, 17.767], [-2.543, 7.519, 19.294], [1.309, 4.803, 19.278], [-5.116, 6.619, 19.292], [-3.826, 2.976, 19.295], [-1.26, 3.893, 19.298], [-7.686, 5.714, 19.296], [-3.191, 5.257, 20.704], [0.666, 2.533, 20.708], [-5.758, 4.34, 20.722], [-0.62, 6.162, 20.725], [-1.908, 1.618, 20.722], [-4.47, 8.887, 20.712], [-2.551, 7.521, 22.169], [1.309, 4.796, 22.138], [-5.115, 6.614, 22.143], [-3.837, 2.987, 22.16], [-1.271, 3.893, 22.142], [-7.683, 5.705, 22.142], [-3.194, 5.247, 23.692], [0.656, 2.534, 23.644], [-5.765, 4.352, 23.675], [-0.614, 6.144, 23.661], [-1.908, 1.613, 23.66], [-4.477, 8.898, 23.674]]}}], "notes_on_the_results": {"notes": ["in cell 1 the two interfaces together are rich in the semiconductor's anions, as the search could choose among a face's endings and add atoms; a real contact with fewer to draw on could have another barrier", "in 1 of its 2 cells the two crystals have mixed, so the interface isn't abrupt: the barrier there is that of the mixed layer found, and not of the contact's own crystal and face, and the interface energy includes the heat of that reaction, as far as this thin cell and short search let it go", "the search could add or remove atoms at the chemical potentials given, as if from a reservoir, and the interface energy includes what that gained; had the two crystals been their only source, with pure elements left over, the same cells would give 1.82 J/m², or less if those elements reacted in turn"]}, "run_times": ["structure search with the learned potential PET-MAD, 2 runs (89 to 145 atoms): 574 to 729 s each on 16 vCPUs (AMD EPYC).", "r²SCAN relaxation in our DFT code, 2 runs (89 to 145 atoms): 76 to 245 s each on 16 vCPUs (AMD EPYC).", "r²SCAN single point in our DFT code (89 atoms): 333 s on 16 vCPUs (AMD EPYC).", "r²SCAN single point in our DFT code (145 atoms): 268 s on 16 vCPUs (AMD EPYC)."]}